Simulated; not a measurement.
{"formula": "CoAsS", "space_group": "Pca2_1", "property": "spin–orbit splittings at the band edges", "method": {"name": "r²SCAN with spin–orbit coupling", "program": "dft", "known_error": "In our tests on 11 semiconductors with no atom heavier than tellurium, r²SCAN's split-off energies were typically 5% under the measured ones (in Carrier and Wei, arXiv:cond-mat/0403409), while its gaps are usually too narrow, and its spin splittings have had only one test against measurement (Sakano et al., arXiv:1205.3005)."}, "notes": ["The bands, and so the gap, were made self-consistent with spin–orbit coupling, with no atom moved.", "Coordinates of k are in the reciprocal axes of the conventional cell.", "The remaining notes are on the crystal's structure and ground state.", "A real form can lie above another if it is made at high pressure or temperature. DFT can also misrank two forms, as r²SCAN puts rutile above anatase, and hcp Co above bcc.", "The gap in r²SCAN is typically 20 to 30% too narrow, by our tests."], "caution": "The crystal's structure or ground state is in some doubt; see the notes after the results.", "structure": {"cell": {"a": 5.561, "b": 5.567, "c": 5.556}, "sites": [["Co", "4a", 0.0051, 0.2408, 0], ["As", "4a", 0.1198, 0.6305, 0.1178], ["S", "4a", 0.1175, 0.1307, 0.3808]], "relaxed_in": "r²SCAN", "starting_structure": "a measured one from the Crystallography Open Database"}, "values": {"r²SCAN_gap_without_the_coupling_eV": 1.11, "r²SCAN_gap_with_the_coupling_eV": 1.1, "valence_top_at": "near k = (0.36, 0.34, 0)", "conduction_bottom_at": "near k = (0, 0.08, 0)", "valence_spin_splitting_meV": 17, "conduction_spin_splitting_meV": 4}, "measured": ["Measured: band gap 0.5 eV (cobaltite).", "Measured: band gap 0.6 eV (cobaltite, 298 K)."], "ground_state": {"method": "r²SCAN", "program": "dft", "energy_above_hull_meV_per_atom": 6, "magnetic_order": "none"}, "notes_on_the_results": {"notes": ["Without the coupling, neither edge is a threefold level that lies clear of the other bands, so no split-off energy is given.", "Spins at the valence edge: the band's two branches lie 17 meV apart. The edge is a valley away from the k-points at which time reversal makes them meet, so it has no linear coefficient.", "Spins at the conduction edge: the band's two branches lie 4.2 meV apart. The edge lies 0.094 Å⁻¹ from Γ, where time reversal makes them meet, and 9.5 meV lower than the band there. That is more than the splitting, so the edge has been moved by something else, and no linear coefficient describes it.", "The remaining notes are on the crystal's structure and ground state.", "The crystal lies 6 meV per atom above another structure of this formula, one from the Materials Project in space group Pmn2_1."]}, "run_times": {"this_property": ["r²SCAN+SOC single point with band energies (12 atoms, 54 k-points, with a search for the band edges over many further k-points): 48 s on 16 vCPUs (AMD EPYC)."]}}